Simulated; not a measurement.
{"formula": "Hf5FeRu4", "space_group": "P4/mmm", "property": "orbital make-up of the electronic states", "method": {"name": "r²SCAN, with Löwdin's projections of the states", "program": "our DFT code", "known_error": "In our tests on 61 crystals, our DFT code and VASP agreed within 0.05 eV on a centre and 1 point on a share nine times in ten, but another choice of orbitals often changes a share by 10 to 60% of itself, and typically moves a centre by 0.1 eV, or by 0.3 for an early metal's d and 0.7 for a metal's p."}, "notes": ["Our DFT code projects the states on free atoms' orbitals, made orthogonal by Löwdin's method, and our own script averages over energy, so counts and shares are approximate.", "A shell's centre is the mean energy of the middle 80% of its filled states, over all its element's atoms, and its marks are the means around their 10% and 90% points. Its count includes its share of the bonds, so a formally empty shell has one too.", "Energies are from the Fermi level, and states are counted down to −12 eV, or −17 for Hf 5d. A shell may have gaps between its marks, so its centre is a mean and needn't be a level. Weight in a distant band can pull a mark far out, and the centre too.", "Densities of states are of both spins, and are converged to about 5%, except beside narrow peaks and in dips. Those at the Fermi level are averaged over about 0.1 eV, so beside a steep edge they take in its tail.", "The rest of the states lies in shells that aren't named, such as most elements' outer s, or in no orbital, as between the atoms. Most metals' empty p shells aren't projected on, so their neighbours' counts and shares take in part of that weight.", "These states are calculated without spin–orbit coupling, which would split Hf 5d.", "The remaining notes are on the crystal's structure and ground state.", "r²SCAN puts the magnetic metals Cr, Fe and Co too low in energy beside many of their compounds, so one that has been made can seem unstable, most of all where that element is among its competing phases.", "r²SCAN can give a metal moments that are too large, or that the real one lacks, and can choose the wrong order."], "values": {"filled_shells": {"Hf 5d": {"electrons_per_atom": 2.9, "centre_eV": -2.88, "lower_mark_eV": -4.6, "upper_mark_eV": -1.1}, "Fe 3d": {"electrons_per_atom": 6.9, "centre_eV": -1.64, "lower_mark_eV": -3.1, "upper_mark_eV": -0.7}, "Ru 4d": {"electrons_per_atom": 7.4, "centre_eV": -2.83, "lower_mark_eV": -4.4, "upper_mark_eV": -1.5}}, "states_at_the_fermi_level_per_eV_per_atom": 0.23, "mean_states_per_eV_per_atom_in_ranges_from_the_fermi_level": {"−1.5 to 0 eV": 0.67, "−0.3 to 0 eV": 0.22, "0 to 0.3 eV": 0.23, "0 to 1.5 eV": 0.67}, "shares_at_the_fermi_level_percent": {"Hf 5d": 41, "Ru 4d": 22, "Fe 3d": 14, "the rest": 22}, "states_at_the_fermi_level_per_eV_per_atom_of_its_element": {"Hf 5d": 0.19, "Fe 3d": 0.31, "Ru 4d": 0.13}}, "structure": {"cell": {"a": 3.216, "c": 16.038}, "sites": [["Hf", "1a", 0, 0, 0], ["Hf", "2g", 0, 0, 0.2024], ["Hf", "2g", 0, 0, 0.4044], ["Fe", "1d", 0.5, 0.5, 0.5], ["Ru", "2h", 0.5, 0.5, 0.1008], ["Ru", "2h", 0.5, 0.5, 0.3022]], "relaxed_in": "r²SCAN", "starting_structure": "a calculated one from the Alexandria database"}, "ground_state": {"method": "r²SCAN", "program": "our DFT code", "energy_above_hull_meV_per_atom": 13, "magnetic_order": "antiferromagnetic"}, "notes_on_the_results": {"notes": ["Within 1.5 eV of the Fermi level the density of states, per eV and atom and averaged over about 0.1 eV, is highest (1.47) at the lower end of that range. Within 1.5 eV of the Fermi level it is lowest (0.21) at −0.05 eV."]}, "run_times": {"this_property": ["Our DFT code, r²SCAN single point with density of states (20 atoms, 363 k-points, 1,200-point k-mesh for the density of states, spin-polarised): 2.1 min on 16 vCPUs (AMD EPYC)."]}}